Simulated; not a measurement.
{"formula": "Mg2CrTiN4", "space_group": "P2/m", "property": "band gap", "method": {"name": "HSE06, without phonons or spin–orbit coupling", "program": "dft", "known_error": "In our tests HSE06 and r²SCAN disagreed on which magnets are half-metals, as on Co₂MnSi and Co₂FeSi, and we have no test of one spin's gap against measurement."}, "notes": ["HSE06 exaggerates a metal's splitting of the spins, and can make a half-metal of one that really has no such gap, or no moments.", "The calculation keeps the crystal's symmetry, so it could miss a gap that needs orbitals or charges to order, or atoms to pair.", "The remaining notes are on the crystal's structure and ground state.", "r²SCAN can give a metal moments that are too large, or that the real one lacks, and can choose the wrong order."], "caution": "The crystal's structure or ground state is in some doubt; see the notes after the results.", "structure": {"cell": {"a": 5.102, "b": 2.987, "c": 5.253, "beta": 108.97}, "sites": [["Mg", "1a", 0, 0, 0], ["Mg", "1e", 0.5, 0.5, 0], ["Cr", "1f", 0, 0.5, 0.5], ["Ti", "1g", 0.5, 0, 0.5], ["N", "2m", 0.2395, 0, 0.7267], ["N", "2n", 0.2547, 0.5, 0.2696]], "relaxed_in": "r²SCAN", "starting_structure": "a calculated one from the Alexandria database"}, "values": {"band_gap_eV": 0.0, "gap_of_one_spin_eV": 1.9}, "ground_state": {"method": "r²SCAN", "program": "dft", "energy_above_hull_meV_per_atom": 24, "band_gap_eV": 0.0, "magnetic_order": "ferromagnetic", "kind_of_order_is_decided_in_this_method": false}, "notes_on_the_results": {"notes": ["It is a half-metal in HSE06: the minority spin has a gap of 1.90 eV, with the Fermi level about 0.3 eV above the gap's lower edge.", "In r²SCAN it is a half-metal too.", "The remaining notes are on the crystal's structure and ground state.", "The magnetic order is undecided, since the lowest states are too close to rank with confidence.", "Without a U, r²SCAN may turn an insulating nitride with moments into a metal: in our tests HSE06 opened a gap of over 0.3 eV in 12 of 40 such metals."]}, "run_times": {"this_property": ["HSE06 single point with band energies, 2 runs (8 atoms, 250 k-points, bands at 11 k-points, spin-polarised): 28 to 36 s each on 16 vCPUs (AMD EPYC).", "PBEsol+U single point, 6 runs (8 atoms, 45 k-points, spin-polarised): 6 to 8 s each on 4 vCPUs (AMD EPYC), summing to 43 s.", "PBEsol+U search for the lowest filling of the orbitals (8 atoms, 45 k-points, spin-polarised, light settings): 8 s on 4 vCPUs (AMD EPYC).", "Together these used 20 vCPU-minutes."]}}